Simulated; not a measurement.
{"formula": "HfZr2N", "space_group": "Cmc2_1", "property": "electron–phonon coupling and superconductivity", "method": {"name": "Harmonic phonons and their coupling to the electrons by linear response in r²SCAN, without spin–orbit coupling, and then the isotropic Eliashberg equations, with an assumed μ* of 0.13, the conventional value (arXiv:cond-mat/9604124), which we take at the phonons' root mean square energy", "program": "dft", "known_error": "In our tests on 39 superconductors it gave 0.3 to 5.5 times the measured transition temperature, and typically 1.3 times, on 20 its λ was typically 1.5 times the value inferred from experiment, and a few metals that hardly superconduct, or don't, got transitions of up to 12 K."}, "notes": ["The mesh of phonons stands for a supercell 12 Å wide. The electrons' smearing of 0.4 eV, with which the phonons were calculated, can hide a weak charge-density wave. For the sums over the Fermi surface, the phonons and their coupling were interpolated onto a much denser mesh.", "A transition temperature of zero means that none was found down to 0.1 K."], "caution": "Some of these results are doubtful; see the notes after them.", "values": {"electron_phonon_coupling_lambda": 0.32, "lambda_by_the_element_that_moves": {"Hf": 0.1, "Zr": 0.19, "N": 0.04}, "three_lowest_branches_share_of_lambda_percent": 17, "most_strongly_coupled_share_of_the_zone_that_gives_half_of_lambda_percent": 34, "superconducting_temperature_K": 0.0, "superconducting_temperature_at_other_mu_star_K": {"0.10": 0.19, "0.16": 0}, "superconducting_temperature_anisotropic_K": 0.0, "sommerfeld_coefficient_with_phonon_enhancement_mJ_per_K2_per_mol_of_formula_units": 7.3, "states_of_both_spins_at_fermi_level_per_eV_per_atom": 0.59, "plasma_energy_eV": 2.5, "root_mean_square_fermi_speed_1e6_m_per_s": 0.27, "coupling_weighted_logarithmic_mean_phonon_energy_meV": 20, "coupling_weighted_root_mean_square_phonon_energy_meV": 27, "lambda_times_mean_square_phonon_energy_meV2": 230, "phonon_energy_below_which_half_of_lambda_lies_meV": 20, "highest_phonon_energy_meV": 65}, "structure": {"cell": {"a": 3.236, "b": 17.011, "c": 5.204}, "sites": [["Hf", "4a", 0, 0.1144, 0], ["Zr", "4a", 0, 0.2226, 0.4789], ["Zr", "4a", 0, 0.4418, -0.0003], ["N", "4a", 0, 0.3344, 0.7323]], "relaxed_in": "r²SCAN", "starting_structure": "a calculated one from the Alexandria database"}, "ground_state": {"method": "r²SCAN", "program": "dft", "energy_above_hull_meV_per_atom": 16, "magnetic_order": "none"}, "notes_on_the_results": {"notes": ["With an eighth of the points on the mesh for the Fermi surface, λ comes out within 1%. The full mesh's density of states is within 3% of the converged one. The phonons' own mesh wasn't refined. The phonons were calculated directly at none of the wavevectors that would double the primitive cell, so an instability there could be missed."]}, "run_times": {"this_property": ["r²SCAN single point (8 atoms, 60 k-points): 10 s on 4 vCPUs (Intel Xeon Platinum 8488C).", "r²SCAN single point (8 atoms, 630 k-points): 25 s on 16 vCPUs (Intel Xeon).", "r²SCAN relaxation (8 atoms, 288 k-points, 4 steps): 83 s on 4 vCPUs (AMD EPYC 7R43).", "r²SCAN DFPT electron–phonon coupling with its ground state, Boltzmann resistivity and Eliashberg equations (8 atoms, 405 k-points, 15-point q-mesh, 7,680-point fine k- and q-mesh): 24 min on 60 vCPUs (Intel Xeon).", "Together these used 25 vCPU-hours."]}}